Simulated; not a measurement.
{"formula": "Cr(SeO3)F", "space_group": "P-1", "property": "phonon spectrum", "method": {"name": "harmonic phonons by finite displacements in r²SCAN+U", "program": "The DFT code for the forces and phonopy 4.13 for the interpolation, with our own scripts for the force constants and sums", "known_error": "In our tests of r²SCAN on magnetic insulators, mostly with a U, the highest optical frequency at Γ, without any longitudinal shift, was typically 1% from the measured one and at worst 35% (17 crystals), and the entropy, which lacks the spins' part, up to 22% too low (4)."}, "notes": ["The force constants are from frozen waves at 8 distinct wavevectors, on a superlattice that is at least 7 Å across.", "The LO–TO splitting is from Born charges and ε∞ found by perturbation theory with PBEsol+U, on the crystal as relaxed in PBEsol+U, with a U of 2.8 eV on Cr, so the longitudinal modes and the highest frequency are less sure than the rest.", "The optical frequencies at Γ are without the shift of the longitudinal modes.", "On a superlattice under 10 Å across the displacements may be off by 5% or more, since it has few of the long waves on which they rest.", "The sums over the modes are given whether or not the crystal survives to each temperature, and leave out anharmonicity, thermal expansion and the spins' part.", "An instability between the calculated wavevectors could be missed, as could a weak one to a uniform strain.", "The Debye temperature is that of a Debye spectrum with the same mean frequency, and can lie far from the usual one, which rests on the sound waves.", "The dispersion's lines are in the reciprocal axes of the conventional cell, and run from Γ up to the wave that doubles the primitive cell. A point with * is interpolated, which is least sure for the lowest branches, and can make a real mode imaginary. At ζ = 0 the longitudinal modes have their shift for that direction. On a superlattice under 10 Å across, a low mode with * can be off by half or more, as one was in our test of HfVGe.", "Wavevectors q are in the reciprocal axes of the conventional cell.", "The remaining notes are on the crystal's structure and ground state.", "In our tests on oxides, the gap in r²SCAN with a U missed measured ones by 0.5 eV on average, and was about as often too wide as too narrow.", "r²SCAN+U can choose the wrong magnetic order, or give one to a crystal that really has none."], "structure": {"cell": {"a": 3.886, "b": 6.267, "c": 6.313, "alpha": 101.98, "beta": 89.93, "gamma": 101.75}, "sites": [["Cr", "2i", 0.0721, 0.2163, 0.1795], ["Se", "2i", 0.205, 0.7778, 0.3295], ["O", "2i", 0.0389, 0.1181, 0.8541], ["O", "2i", 0.1214, 0.2691, 0.4952], ["O", "2i", 0.2135, 0.5297, 0.1779], ["F", "2i", 0.4273, 0.7944, 0.8167]], "relaxed_in": "r²SCAN+U (U = 1 eV on Cr)", "starting_structure": "a calculated one from the Open Quantum Materials Database"}, "values": {"has_imaginary_modes": false, "highest_frequency_cm-1": 959, "optical_frequencies_at_gamma_cm-1": [111, 133, 147, 155, 157, 179, 180, 205, 206, 218, 230, 252, 268, 281, 293, 312, 335, 389, 415, 418, 420, 489, 491, 496, 498, 511, 516, 554, 620, 743, 777, 886, 897], "highest_longitudinal_frequency_at_gamma_cm-1": 955, "frequencies_at_zone_boundary_cm-1": {"q = (0, 1/2, 0)": [61, 76, 81, 109, 132, 151, 151, 174, 179, 183, 206, 209, 221, 224, 263, 274, 290, 300, 325, 341, 360, 378, 436, 450, 486, 491, 494, 498, 517, 553, 610, 625, 748, 784, 896, 959], "q = (1/2, 0, 0)": [77, 92, 114, 121, 140, 144, 154, 156, 168, 173, 200, 212, 233, 247, 273, 289, 312, 324, 368, 374, 395, 416, 420, 431, 498, 500, 518, 526, 543, 554, 562, 612, 748, 793, 887, 889], "q = (0, 0, 1/2)": [77, 79, 83, 99, 115, 134, 168, 173, 175, 189, 191, 219, 228, 229, 244, 270, 288, 303, 338, 339, 378, 396, 413, 420, 488, 493, 508, 513, 515, 518, 639, 654, 735, 831, 896, 901], "q = (0, 1/2, 1/2)": [85, 98, 108, 111, 139, 142, 166, 177, 184, 192, 198, 210, 220, 254, 257, 276, 295, 298, 303, 345, 350, 372, 426, 451, 487, 490, 504, 511, 526, 553, 604, 693, 739, 788, 918, 920], "q = (1/2, 1/2, 1/2)": [88, 96, 118, 133, 142, 150, 183, 185, 192, 202, 212, 214, 243, 262, 278, 287, 298, 324, 324, 364, 377, 402, 432, 443, 503, 517, 523, 533, 539, 561, 581, 683, 742, 781, 892, 909], "q = (1/2, 1/2, 0)": [91, 102, 108, 124, 134, 142, 152, 165, 174, 192, 206, 215, 260, 261, 268, 287, 312, 322, 366, 366, 378, 389, 425, 453, 506, 513, 515, 527, 542, 544, 597, 612, 751, 796, 895, 906], "q = (1/2, 0, 1/2)": [98, 104, 119, 129, 139, 151, 153, 156, 177, 198, 204, 213, 247, 255, 277, 289, 289, 328, 356, 380, 382, 399, 416, 434, 501, 505, 527, 537, 538, 540, 616, 638, 739, 804, 887, 889]}, "dispersion_cm-1": {"(ζ, 0, 0)": {"ζ = 0": [0, 0, 0, 111, 133, 147, 155, 160, 179, 181, 206, 208, 218, 230, 252, 268, 281, 293, 313, 335, 392, 415, 418, 421, 491, 496, 497, 510, 516, 554, 603, 620, 743, 799, 888, 897], "ζ = 1/4*": [52, 62, 109, 125, 140, 144, 156, 165, 168, 186, 202, 222, 239, 246, 260, 288, 297, 305, 315, 337, 392, 414, 418, 426, 494, 500, 512, 515, 531, 548, 588, 618, 745, 796, 887, 894], "ζ = 1/2": [77, 92, 114, 121, 140, 144, 154, 156, 168, 173, 200, 212, 233, 247, 273, 289, 312, 324, 368, 374, 395, 416, 420, 431, 498, 500, 518, 526, 543, 554, 562, 612, 748, 793, 887, 889]}, "(0, ζ, 0)": {"ζ = 0": [0, 0, 0, 111, 133, 147, 155, 158, 179, 181, 206, 206, 219, 230, 263, 268, 281, 293, 315, 335, 393, 415, 418, 435, 490, 491, 496, 498, 516, 544, 599, 620, 743, 783, 897, 955], "ζ = 1/4*": [35, 43, 89, 105, 132, 144, 150, 166, 180, 192, 195, 214, 216, 228, 263, 272, 282, 294, 320, 339, 373, 398, 436, 439, 489, 490, 496, 498, 515, 550, 605, 623, 745, 784, 897, 957], "ζ = 1/2": [61, 76, 81, 109, 132, 151, 151, 174, 179, 183, 206, 209, 221, 224, 263, 274, 290, 300, 325, 341, 360, 378, 436, 450, 486, 491, 494, 498, 517, 553, 610, 625, 748, 784, 896, 959]}, "(0, 0, ζ)": {"ζ = 0": [0, 0, 0, 111, 133, 147, 155, 157, 179, 182, 205, 206, 222, 230, 254, 268, 281, 293, 320, 335, 392, 415, 418, 433, 490, 491, 496, 502, 516, 520, 620, 642, 743, 826, 897, 897], "ζ = 1/4*": [39, 46, 79, 114, 123, 139, 147, 168, 181, 185, 197, 215, 224, 230, 249, 270, 282, 297, 327, 341, 387, 404, 414, 427, 488, 493, 504, 507, 515, 520, 628, 649, 740, 829, 897, 899], "ζ = 1/2": [77, 79, 83, 99, 115, 134, 168, 173, 175, 189, 191, 219, 228, 229, 244, 270, 288, 303, 338, 339, 378, 396, 413, 420, 488, 493, 508, 513, 515, 518, 639, 654, 735, 831, 896, 901]}}, "density_of_states": {"bin_width_cm-1": 50, "percent_of_modes": [0, 5, 11, 12, 9, 10, 6, 7, 6, 4, 12, 3, 2, 1, 3, 2, 1, 3, 2, 0]}, "mean_frequency_cm-1": 373, "mean_frequency_by_element_cm-1": {"Cr": 315, "Se": 260, "O": 455, "F": 301}, "debye_temperature_of_the_mean_frequency_K": 716, "widest_gap_cm-1": 45, "branch_groups": [{"branches": 24, "range_cm-1": [0, 459], "kinetic_energy_percent": {"O": 40, "Cr": 22, "Se": 21, "F": 18}}, {"branches": 8, "range_cm-1": [486, 697], "kinetic_energy_percent": {"O": 62, "F": 21}}, {"branches": 1, "range_cm-1": [734, 752], "kinetic_energy_percent": {"O": 86, "Se": 14}}, {"branches": 1, "range_cm-1": [777, 841], "kinetic_energy_percent": {"O": 87, "Se": 11}}, {"branches": 2, "range_cm-1": [886, 959], "kinetic_energy_percent": {"O": 88, "Se": 11}}], "zero_point_energy_meV_per_atom": 69.4, "vibrational_free_energy_meV_per_atom": {"50 K": 69, "100 K": 68, "200 K": 59, "298 K": 43, "600 K": -41, "1000 K": -208}, "vibrational_entropy_J_per_K_mol_atoms": {"50 K": 1.0, "100 K": 4.4, "200 K": 12.2, "298 K": 18.9, "600 K": 33.7, "1000 K": 45.8}, "isochoric_heat_capacity_J_per_K_mol_atoms": {"50 K": 2.6, "100 K": 7.7, "200 K": 14.9, "298 K": 18.7, "600 K": 22.9, "1000 K": 24.2}, "isochoric_specific_heat_at_298_K_J_per_g_K": 0.568, "mean_on_site_force_constant_N_per_m": {"Cr": 358, "Se": 530, "O": 249, "F": 130}, "rms_displacement_along_one_axis_at_298_K_Å": {"Cr": 0.063, "Se": 0.072, "O": 0.093, "F": 0.102}, "rms_displacement_along_one_axis_at_0_K_Å": {"Cr": 0.037, "Se": 0.037, "O": 0.059, "F": 0.062}, "rms_displacement_by_axis_at_298_K_Å": {"Cr": {"a": 0.061, "b": 0.064, "c": 0.063}, "Se": {"a": 0.077, "b": 0.067, "c": 0.071}, "O": {"a": 0.105, "b": 0.089, "c": 0.081}, "F": {"a": 0.066, "b": 0.109, "c": 0.119}}}, "ground_state": {"method": "r²SCAN+U", "program": "dft", "energy_above_hull_meV_per_atom": 0, "magnetic_order": "antiferromagnetic"}, "notes_on_the_results": {"notes": ["The zone's boundary is listed only where a wave doubles the cell. The softest mode there has 37% of its kinetic energy on Se, 30% on Cr, 22% on O and 11% on F, and moves the atoms mostly along a.", "The forces are those of its calculated antiferromagnetic order at 0 K."]}, "run_times": {"this_property": ["r²SCAN+U single point, 163 runs (spin-polarised): from 10 s (24 atoms, 64 k-points) to 65 s (48 atoms, 32 k-points) on 16 vCPUs, summing to 71 min.", "PBEsol+U single point, 2 runs (24 atoms, spin-polarised): 6 s (36 k-points) and 22 s (144 k-points) on 16 vCPUs (AMD EPYC).", "PBEsol+U relaxation (24 atoms, 36 k-points, spin-polarised, 7 steps): 17 s on 16 vCPUs (AMD EPYC).", "PBEsol+U single point with band energies, 3 runs (24 atoms, 144 k-points, spin-polarised): from 27 s (bands at 15 k-points) to 56 s (bands at 53 k-points) on 16 vCPUs, summing to 1.9 min.", "PBEsol+U DFPT permittivity and Born charges with their ground state (24 atoms, 60 k-points, further k-points of its own for the field's response, spin-polarised): 2.4 min on 16 vCPUs (Intel Xeon).", "phonopy, phonon spectrum and thermal properties from given force constants (12 atoms): 16 s on 4 vCPUs (Intel Xeon).", "phonopy, phonon density of states from given force constants (12 atoms): 7 s on 4 vCPUs (Intel Xeon).", "phonopy, phonon dispersion from given force constants (12 atoms): 2 s on 4 vCPUs (Intel Xeon).", "Together these used 20 vCPU-hours."]}}